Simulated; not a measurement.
{"step": "CH3C(CH)OH* → CH3C(CH)O* + H*", "face": "CoAl(110)", "about": "Part of a network of reactions for the thermal atomic layer deposition of CoAl on itself. The slab was cut from the crystal at rev-vdW-DF2's lattice (a = 2.839 Å), and is 6.2 Å thick, with its lowest 50% of atoms held and Al and Co outermost. It's the face that NiAl and RhAl have lowest in rev-vdW-DF2, and its surface energy is 5% above that of CoAl's own lowest, (210), at the middle of the film's range of chemical potentials. In rev-vdW-DF2's tests of this slab with Cl, CO and an adatom, a finer k-mesh than the energies' moved an energy of adsorption by up to 0.02 eV (0.8%), a wider cell (where the site was the same) by 0.006 eV (0.3%), and more held layers by 0.04 eV (1.9%), where the percentages are of those energies' mean size. The clean slab has no moment in rev-vdW-DF2, but r²SCAN+rVV10 has a magnetic state that is 41 meV an atom lower, which isn't used.", "method": "Plane-wave PAW DFT in our DFT code. rev-vdW-DF2 made the structures and vibrations, from starts that learned potentials proposed, and r²SCAN+rVV10, optB88-vdW and RPBE are single points on those structures. optB88-vdW is close kin to rev-vdW-DF2, so their agreement shows little, and RPBE has no dispersion, so it binds large fragments too weakly. A star marks what is adsorbed. Each fragment is alone in its cell on a clean face, where a film that grows is crowded and rough. Energies are electronic, with no zero-point energy unless they say so. The slab is Al32Co32, with its lowest 32 atoms held, in a cell of 0.91 nm² by 25 Å, with a dipole correction. Its k-mesh is 2×2 shifted for structures and 3×3 shifted for energies, which are extrapolated from a Gaussian smearing of 0.2 eV. Each energy had a search for lower electronic states. rev-vdW-DF2's also tested for a magnet, and the other methods have spin only where it found one. Wavenumbers are with the slab held still, so by the reduced mass the stretch of a bond to one of its atoms is too low, by up to about half where that atom is much the lighter. Reactants and products are each at their lowest found, and apart, from runs that aren't among those timed here. Atoms count as bonded within 1.22 times the sum of their covalent radii plus 0.1 Å, and hollows of different stacking aren't told apart.", "search": "The learned potential PET-MAD began 18 scans and 40 guesses with the bonds half made, and refined the lowest, which it also tried at 24 other places. Another learned potential climbed from 32 copies of the lowest tops. DFT tried 2 of the lowest paths, and a lower one may exist. Moves between sites and conformers are taken to be faster than the step. One calculator jumped between all these structures, which is the likely cause of any warning on its trajectory's energy.", "known_errors": ["Against 15 barriers of small molecules on Ru, Rh, Ir and NiAl, derived from measurements (three are those of functionals that match molecular beams, one of them RPBE), the mean absolute error was 0.41 eV (46% of the mean size) in rev-vdW-DF2, 0.50 (55%) in r²SCAN+rVV10, 0.35 (39%) in optB88-vdW and 0.16 (18%) in RPBE. On average rev-vdW-DF2 put the 7 from the gas 0.56 eV (77%) too low, the 5 splittings on the surface 0.29 eV (31%) too low and the 3 recombinations 0.28 eV (22%) too high. In rev-vdW-DF2, 29 differences between them of over 0.2 eV (0.87 on average) were 58% off, and 86% had the right sign. So rev-vdW-DF2 missed our pass mark (0.2 eV and 25%, with differences under 50% off and 85% right in sign). RPBE met it. Trends between faces are barely tested. No measured case had a halogen, a precursor or a large ligand, or was on Mo or a silicide.", "A random 162 steps were searched again on PET-MAD alone, about three times as hard and from another seed. In rev-vdW-DF2 its top was over 0.1 eV lower (about 14% of a typical barrier) in 24, and that much higher in 11. Only 10 of the lower ones were converged saddles that lead to the products, and those were at most 0.5 eV lower.", "As a test of the program alone, VASP made r²SCAN+rVV10 single points on the same structures for 1099 steps of smaller fragments without spin. Its barriers differed from our DFT code's by a mean 0.004 eV (0.6% of their mean size), and by at most 0.03."], "outcome": "The top is a saddle that was converged on DFT's forces, with a negative curvature along its mode. DFT relaxations from its two sides gave the structures before and after it. Those could stop at 0.05 eV/Å, so either may be a shelf and no true minimum.", "top_above_the_reactants_eV": {"rev-vdW-DF2": 0.42, "r²SCAN+rVV10": 0.47, "optB88-vdW": 0.44, "RPBE": 0.47, "range": "0.05 eV, 11% of their mean size (0.05 eV without RPBE)"}, "reaction_energy_eV": {"rev-vdW-DF2": -0.69, "r²SCAN+rVV10": -0.66, "optB88-vdW": -0.72, "RPBE": -0.69, "range": "0.06 eV, 9% of their mean size (0.06 eV without RPBE)", "signs": "agree"}, "rates": {"about": "By transition-state theory, at kT/h over the highest in free energy of the top and the two sides, with no tunnelling, diffusion or count of equivalent paths. Where two fragments meet, a constant is per site, and is to be multiplied by both coverages. The adsorbate's atoms vibrate harmonically on a rigid slab, with imaginary modes and those under 50 cm⁻¹ raised to that, which understates the entropy of what is loosely bound.", "°C": [200, 300, 400], "forward": {"rev-vdW-DF2_zero_point_change_to_the_top_eV": -0.18, "rev-vdW-DF2_prefactor_over_the_top_at_300_°C_per_s": "7.4e+12", "log10_rate_constant_per_s": {"rev-vdW-DF2": [10.3, 10.8, 11.1], "r²SCAN+rVV10": [9.7, 10.3, 10.7], "optB88-vdW": [10.0, 10.6, 11.0], "RPBE": [9.7, 10.3, 10.7], "range": [0.6, 0.5, 0.4], "range_without_RPBE": [0.6, 0.5, 0.4]}}, "backward": {"rev-vdW-DF2_zero_point_change_to_the_top_eV": -0.03, "rev-vdW-DF2_prefactor_over_the_top_at_300_°C_per_s": "1.8e+12", "log10_rate_constant_per_s": {"rev-vdW-DF2": [0.8, 2.8, 4.2], "r²SCAN+rVV10": [0.5, 2.6, 4.0], "optB88-vdW": [0.2, 2.3, 3.8], "RPBE": [0.2, 2.3, 3.8], "range": [0.6, 0.5, 0.4], "range_without_RPBE": [0.6, 0.5, 0.4]}}}, "in_rev-vdW-DF2": {"apart": {"CH3C(CH)OH*": "C to 1 Al and 2 Co; C to 1 Co; O to 1 Al", "CH3C(CH)O*": "C to 1 Al and 2 Co; C to 1 Co; O to 1 Al", "H*": "H to 2 Co"}, "along_the_path": {"before": {"eV_against_the_top_on_the_structures_mesh": -0.42, "parting_O8–H9_Å": 0.99, "bonded": "C to 1 Al and 2 Co; C to 1 Co; O to 1 Al"}, "top": {"eV_against_the_top_on_the_structures_mesh": 0.0, "parting_O8–H9_Å": 1.28, "bonded": "C to 1 Al and 2 Co; C to 1 Al and 1 Co; O to 1 Al"}, "after": {"eV_against_the_top_on_the_structures_mesh": -1.15, "parting_O8–H9_Å": 3.29, "bonded": "C to 1 Al and 2 Co; C to 1 Co; O to 1 Al; H to 2 Co"}}, "at_the_top": {"bonds_to_the_slab_Å": {"C1–Co(s)": [1.95, 2.04], "C1–Al(s)": [2.26], "C3–Co(s)": [2.08], "C3–Al(s)": [2.55], "O8–Al(s)": [1.9]}, "own_bonds_Å": {"C1–H2": 1.11, "C1–C3": 1.45, "C3–C4": 1.51, "C4–H5": 1.1, "C4–H6": 1.1, "C4–H7": 1.1, "C3–O8": 1.42}, "bader_charge_e": -1.2, "bader_charges_e": {"C1": -0.6, "H2": 0.0, "C3": 0.32, "C4": 0.04, "H5": 0.01, "H6": 0.01, "H7": 0.02, "O8": -1.15, "H9": 0.15}, "work_function_eV": {"clean": 5.0, "with_it": 4.69}, "d_band_centre_of_the_bonded_atoms_when_clean_eV": -0.72, "largest_move_of_a_slab_atom_Å": 0.16, "wavenumbers_cm-1": "1334i 134 144 206 229 266 312 378 511 531 578 760 784 951 970 1008 1049 1111 1188 1264 1354 1417 1428 2805 2925 2992 3027", "structure_Å": "C1 0.00 0.00 1.34; H2 -0.68 0.55 2.03; C3 0.24 -1.34 1.83; C4 -0.51 -1.91 3.01; H5 -0.50 -3.01 3.00; H6 -1.55 -1.57 3.02; H7 -0.01 -1.58 3.94; O8 1.59 -1.77 1.81; H9 1.78 -2.92 1.31; Al(s) -1.51 0.97 -0.04; Co(s) 0.98 0.86 -0.12; Co(s) -0.59 -1.33 -0.09; Al(s) 2.00 -1.38 -0.01"}}, "run_times": ["a search for a fragment's poses with the learned potential PET-MAD (73 atoms): 518 s on 16 vCPUs (AMD EPYC).", "a search for a step's saddles with the learned potential PET-MAD (73 atoms): 871 s on 16 vCPUs (AMD EPYC).", "rev-vdW-DF2 search for a saddle and its ends in our DFT code, with the learned potential PET-MAD choosing the steps (73 atoms): 363 s on 16 vCPUs (AMD EPYC).", "rev-vdW-DF2 relaxation of a slab in our DFT code (64 atoms): 17 s on 16 vCPUs (AMD EPYC).", "rev-vdW-DF2 single point on a slab in our DFT code, with a search for lower electronic states, 3 runs (64 to 73 atoms): 11 to 269 s each on 16 vCPUs (AMD EPYC).", "r²SCAN+rVV10 single point on a slab in our DFT code, with a search for lower electronic states, 2 runs (64 to 73 atoms): 66 to 93 s each on 16 vCPUs (AMD EPYC).", "optB88-vdW single point on a slab in our DFT code, with a search for lower electronic states, 2 runs (64 to 73 atoms): 23 to 42 s each on 16 vCPUs (AMD EPYC).", "RPBE single point on a slab in our DFT code, with a search for lower electronic states, 2 runs (64 to 73 atoms): 18 to 21 s each on 16 vCPUs (AMD EPYC).", "searches for saddles and their ends with a learned potential, and not DFT (73 atoms): 18 s on one shared H100.", "rev-vdW-DF2 force constants of an adsorbate by finite differences in our DFT code, 2 runs (73 atoms): 243 to 335 s each on 16 vCPUs (AMD EPYC, Intel Xeon)."]}